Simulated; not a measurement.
{"material": "amorphous Mg₀.₇P₀.₃O₁.₄₅ on GaN", "family": "amorphous insulators on GaN and silicon carbide", "design": {"channel": "GaN", "host": "Mg", "guest": "P", "share": 0.3, "nitrogen": 0}, "what": "one periodic stack of amorphous Mg₀.₇P₀.₃O₁.₄₅ and GaN(0001), with two interfaces", "formula": "Ga120Mg37H18N120O86P16", "method": "Quenched from the melt with the learned potential PET-MAD, and partly relaxed in r²SCAN with the channel's inner planes held. The barriers use this stack's line-up, HSE06 edges for the channel, and dielectric-dependent PBE0 edges for the vibrating glass. The channel is two mirrored halves, whose backs are capped with hydrogen and face each other across a gap.", "check_against_measurements": {"summary": "Barriers for holes were compared with 18 photoemission values from three groups, mostly of simple oxides on GaN. A change of insulator within one group's values was 0.63 eV off, against 1.03 eV for predicting no change, but among the metal oxides alone it was hardly better than predicting no change. Barriers for electrons failed the same check (1.6 eV off, no better than no change), and oxynitrides, the interface's own dipole and the other properties are unchecked.", "properties": {"barrier for holes": {"bar": "missed, with an error in a change of 0.63 eV, where 0.5 was allowed and predicting no change gives 1.03", "least_change_taken_as_resolved": "0.65 eV"}}, "failed": {"barrier for electrons": "an error in a change of 1.63 eV, against a bar of 0.50 and 1.60 for predicting no change"}}, "known_limit": "Against 12 measured cases on GaN and SiC, ten of this method's conduction edges were within about 0.8 eV, as often high as low. MgO's was about 3 eV too low, and that of an oxide of Al and Ti 1.5 eV too high. So a change in the barrier for electrons between insulators was no better than predicting none.", "caveats": ["By our own rule, a cell is partly crystallised if its cations' strongest Bragg peak is over half a perfect crystal's. Glassy ones have 0.15 to 0.4 of it, and some lie between.", "The hybrid's gaps of these glasses can miss those of real films by about 2 eV either way. Silica's is 9.9 eV against a measured 8.9 (Afanas'ev and Stesmans, 2000), and MgO's barriers on GaN are 2.3 eV for holes and 0.1 for electrons, against a measured 1.2 and 2.8 (Supardan and colleagues, 2019)."], "why_null": "On GaN, this method put the conduction edge about 3 eV too low for MgO, and 1.5 eV too high for an oxide of Al and Ti, so it gives no barrier for electrons for insulators like those.", "against_photoemission": "This very pair wasn't compared. In the check's MgO on GaN, the insulator's conduction edge over the channel's valence edge is 2.91 eV below one group's measured value, and the barrier for holes is 1.12 eV above one group's measured value. This design may miss by another amount.", "quench_ps": 14.1, "partly_crystallised": false, "strongest_bragg_peak_of_the_cations": 0.198, "barriers_ev": {"electrons": null, "holes": 1.124}, "r2scan_gap_at_one_k_point_ev": 1.712, "largest_force_left_ev_angstrom": 0.063, "structure_from_learned_potential": {"lattice_angstrom": [[9.567, 5.524, 0.0], [-9.567, 5.524, 0.0], [0.0, 0.0, 46.692]], "sites_fractional": [["Ga", 0.9882, 0.4944, 0.6037], ["Ga", 0.172, 0.8332, 0.5994], ["Ga", 0.0028, 0.9951, 0.605], ["Ga", 0.1627, 0.3341, 0.6011], ["Ga", 0.3334, 0.6654, 0.5978], ["Ga", 0.3392, 0.1685, 0.6016], ["Ga", 0.5044, 0.5023, 0.6007], ["Ga", 0.6652, 0.8347, 0.5975], ["Ga", 0.5045, 0.0045, 0.5997], ["Ga", 0.6844, 0.339, 0.6013], ["Ga", 0.8319, 0.6724, 0.5984], ["Ga", 0.8375, 0.164, 0.5987], ["N", 0.1616, 0.6601, 0.5869], ["N", 0.3352, 0.0028, 0.5867], ["N", 0.1681, 0.1677, 0.5896], ["N", 0.3341, 0.4958, 0.588], ["N", 0.498, 0.8341, 0.5859], ["N", 0.5094, 0.3356, 0.5895], ["N", 0.6641, 0.6666, 0.585], ["N", 0.839, 0.9968, 0.5869], ["N", 0.6734, 0.1689, 0.5857], ["N", 0.838, 0.5114, 0.5859], ["N", 0.0047, 0.8342, 0.5874], ["N", 0.9998, 0.337, 0.5871], ["Ga", 0.1645, 0.6651, 0.5453], ["Ga", 0.3336, 0.0005, 0.5451], ["Ga", 0.1661, 0.166, 0.5465], ["Ga", 0.3333, 0.4988, 0.5452], ["Ga", 0.4998, 0.8339, 0.5444], ["Ga", 0.5019, 0.3336, 0.5461], ["Ga", 0.6663, 0.6662, 0.5441], ["Ga", 0.8351, 0.9997, 0.5451], ["Ga", 0.6676, 0.1672, 0.5447], ["Ga", 0.8347, 0.5015, 0.5449], ["Ga", 0.0008, 0.834, 0.5454], ["Ga", 0.0, 0.3349, 0.5453], ["N", 0.0, 0.5, 0.5316], ["N", 0.1667, 0.8333, 0.5316], ["N", 0.0, 0.0, 0.5316], ["N", 0.1667, 0.3333, 0.5316], ["N", 0.3333, 0.6667, 0.5316], ["N", 0.3333, 0.1667, 0.5316], ["N", 0.5, 0.5, 0.5316], ["N", 0.6667, 0.8333, 0.5316], ["N", 0.5, 0.0, 0.5316], ["N", 0.6667, 0.3333, 0.5316], ["N", 0.8333, 0.6667, 0.5316], ["N", 0.8333, 0.1667, 0.5316], ["Ga", 0.0, 0.5, 0.4897], ["Ga", 0.1667, 0.8333, 0.4897], ["Ga", 0.0, 0.0, 0.4897], ["Ga", 0.1667, 0.3333, 0.4897], ["Ga", 0.3333, 0.6667, 0.4897], ["Ga", 0.3333, 0.1667, 0.4897], ["Ga", 0.5, 0.5, 0.4897], ["Ga", 0.6667, 0.8333, 0.4897], ["Ga", 0.5, 0.0, 0.4897], ["Ga", 0.6667, 0.3333, 0.4897], ["Ga", 0.8333, 0.6667, 0.4897], ["Ga", 0.8333, 0.1667, 0.4897], ["N", 0.1667, 0.6667, 0.476], ["N", 0.3333, 1.0, 0.476], ["N", 0.1667, 0.1667, 0.476], ["N", 0.3333, 0.5, 0.476], ["N", 0.5, 0.8333, 0.476], ["N", 0.5, 0.3333, 0.476], ["N", 0.6667, 0.6667, 0.476], ["N", 0.8333, 1.0, 0.476], ["N", 0.6667, 0.1667, 0.476], ["N", 0.8333, 0.5, 0.476], ["N", 0.0, 0.8333, 0.476], ["N", 1.0, 0.3333, 0.476], ["Ga", 0.1667, 0.6667, 0.434], ["Ga", 0.3333, 1.0, 0.434], ["Ga", 0.1667, 0.1667, 0.434], ["Ga", 0.3333, 0.5, 0.434], ["Ga", 0.5, 0.8333, 0.434], ["Ga", 0.5, 0.3333, 0.434], ["Ga", 0.6667, 0.6667, 0.434], ["Ga", 0.8333, 1.0, 0.434], ["Ga", 0.6667, 0.1667, 0.434], ["Ga", 0.8333, 0.5, 0.434], ["Ga", 0.0, 0.8333, 0.434], ["Ga", 1.0, 0.3333, 0.434], ["N", 0.0, 0.5, 0.4203], ["N", 0.1667, 0.8333, 0.4203], ["N", 0.0, 0.0, 0.4203], ["N", 0.1667, 0.3333, 0.4203], ["N", 0.3333, 0.6667, 0.4203], ["N", 0.3333, 0.1667, 0.4203], ["N", 0.5, 0.5, 0.4203], ["N", 0.6667, 0.8333, 0.4203], ["N", 0.5, 0.0, 0.4203], ["N", 0.6667, 0.3333, 0.4203], ["N", 0.8333, 0.6667, 0.4203], ["N", 0.8333, 0.1667, 0.4203], ["Ga", 0.0, 0.5, 0.3784], ["Ga", 0.1667, 0.8333, 0.3784], ["Ga", 0.0, 0.0, 0.3784], ["Ga", 0.1667, 0.3333, 0.3784], ["Ga", 0.3333, 0.6667, 0.3784], ["Ga", 0.3333, 0.1667, 0.3784], ["Ga", 0.5, 0.5, 0.3784], ["Ga", 0.6667, 0.8333, 0.3784], ["Ga", 0.5, 0.0, 0.3784], ["Ga", 0.6667, 0.3333, 0.3784], ["Ga", 0.8333, 0.6667, 0.3784], ["Ga", 0.8333, 0.1667, 0.3784], ["N", 0.1667, 0.6667, 0.3647], ["N", 0.3333, 1.0, 0.3647], ["N", 0.1667, 0.1667, 0.3647], ["N", 0.3333, 0.5, 0.3647], ["N", 0.5, 0.8333, 0.3647], ["N", 0.5, 0.3333, 0.3647], ["N", 0.6667, 0.6667, 0.3647], ["N", 0.8333, 1.0, 0.3647], ["N", 0.6667, 0.1667, 0.3647], ["N", 0.8333, 0.5, 0.3647], ["N", 0.0, 0.8333, 0.3647], ["N", 1.0, 0.3333, 0.3647], ["H", 0.3333, 1.0, 0.3429], ["H", 0.1667, 0.1667, 0.3429], ["H", 0.3333, 0.5, 0.3429], ["H", 0.5, 0.8333, 0.3429], ["H", 0.6667, 0.6667, 0.3429], ["H", 0.6667, 0.1667, 0.3429], ["H", 0.8333, 0.5, 0.3429], ["H", 0.0, 0.8333, 0.3429], ["H", 1.0, 0.3333, 0.3429], ["Ga", 0.0012, 0.5035, 0.0008], ["Ga", 0.1636, 0.8334, 0.0029], ["Ga", 0.9996, 0.0037, 0.9983], ["Ga", 0.1857, 0.339, 0.9996], ["Ga", 0.3314, 0.6689, 0.9992], ["Ga", 0.3303, 0.1653, 0.001], ["Ga", 0.474, 0.4867, 0.9988], ["Ga", 0.6669, 0.8359, 0.9964], ["Ga", 0.4981, 0.9968, 0.0019], ["Ga", 0.6595, 0.3294, 0.0002], ["Ga", 0.8294, 0.6656, 0.0007], ["Ga", 0.8352, 0.1647, 0.0064], ["N", 0.1651, 0.6671, 0.0149], ["N", 0.332, 0.9991, 0.0148], ["N", 0.1663, 0.1658, 0.0143], ["N", 0.3301, 0.5094, 0.0169], ["N", 0.5016, 0.8339, 0.0134], ["N", 0.4964, 0.3329, 0.0138], ["N", 0.6559, 0.6593, 0.0101], ["N", 0.8319, 0.9974, 0.0143], ["N", 0.6681, 0.1672, 0.014], ["N", 0.8282, 0.495, 0.0131], ["N", 0.9948, 0.8348, 0.0141], ["N", 0.0065, 0.3345, 0.0104], ["Ga", 0.1681, 0.667, 0.0561], ["Ga", 0.333, 1.0, 0.0563], ["Ga", 0.1664, 0.1661, 0.0557], ["Ga", 0.3337, 0.5018, 0.0569], ["Ga", 0.5002, 0.8323, 0.0551], ["Ga", 0.4992, 0.3339, 0.0556], ["Ga", 0.6641, 0.6655, 0.0541], ["Ga", 0.833, 0.9972, 0.0561], ["Ga", 0.6657, 0.1667, 0.0565], ["Ga", 0.8324, 0.4995, 0.0555], ["Ga", 0.9993, 0.8341, 0.0557], ["Ga", 0.0033, 0.3353, 0.0557], ["N", 0.0, 0.5, 0.0693], ["N", 0.1667, 0.8333, 0.0693], ["N", 0.0, 0.0, 0.0693], ["N", 0.1667, 0.3333, 0.0693], ["N", 0.3333, 0.6667, 0.0693], ["N", 0.3333, 0.1667, 0.0693], ["N", 0.5, 0.5, 0.0693], ["N", 0.6667, 0.8333, 0.0693], ["N", 0.5, 0.0, 0.0693], ["N", 0.6667, 0.3333, 0.0693], ["N", 0.8333, 0.6667, 0.0693], ["N", 0.8333, 0.1667, 0.0693], ["Ga", 0.0, 0.5, 0.1112], ["Ga", 0.1667, 0.8333, 0.1112], ["Ga", 0.0, 0.0, 0.1112], ["Ga", 0.1667, 0.3333, 0.1112], ["Ga", 0.3333, 0.6667, 0.1112], ["Ga", 0.3333, 0.1667, 0.1112], ["Ga", 0.5, 0.5, 0.1112], ["Ga", 0.6667, 0.8333, 0.1112], ["Ga", 0.5, 0.0, 0.1112], ["Ga", 0.6667, 0.3333, 0.1112], ["Ga", 0.8333, 0.6667, 0.1112], ["Ga", 0.8333, 0.1667, 0.1112], ["N", 0.1667, 0.6667, 0.125], ["N", 0.3333, 1.0, 0.125], ["N", 0.1667, 0.1667, 0.125], ["N", 0.3333, 0.5, 0.125], ["N", 0.5, 0.8333, 0.125], ["N", 0.5, 0.3333, 0.125], ["N", 0.6667, 0.6667, 0.125], ["N", 0.8333, 1.0, 0.125], ["N", 0.6667, 0.1667, 0.125], ["N", 0.8333, 0.5, 0.125], ["N", 0.0, 0.8333, 0.125], ["N", 1.0, 0.3333, 0.125], ["Ga", 0.1667, 0.6667, 0.1669], ["Ga", 0.3333, 1.0, 0.1669], ["Ga", 0.1667, 0.1667, 0.1669], ["Ga", 0.3333, 0.5, 0.1669], ["Ga", 0.5, 0.8333, 0.1669], ["Ga", 0.5, 0.3333, 0.1669], ["Ga", 0.6667, 0.6667, 0.1669], ["Ga", 0.8333, 1.0, 0.1669], ["Ga", 0.6667, 0.1667, 0.1669], ["Ga", 0.8333, 0.5, 0.1669], ["Ga", 0.0, 0.8333, 0.1669], ["Ga", 1.0, 0.3333, 0.1669], ["N", 0.0, 0.5, 0.1806], ["N", 0.1667, 0.8333, 0.1806], ["N", 0.0, 0.0, 0.1806], ["N", 0.1667, 0.3333, 0.1806], ["N", 0.3333, 0.6667, 0.1806], ["N", 0.3333, 0.1667, 0.1806], ["N", 0.5, 0.5, 0.1806], ["N", 0.6667, 0.8333, 0.1806], ["N", 0.5, 0.0, 0.1806], ["N", 0.6667, 0.3333, 0.1806], ["N", 0.8333, 0.6667, 0.1806], ["N", 0.8333, 0.1667, 0.1806], ["Ga", 0.0, 0.5, 0.2225], ["Ga", 0.1667, 0.8333, 0.2225], ["Ga", 0.0, 0.0, 0.2225], ["Ga", 0.1667, 0.3333, 0.2225], ["Ga", 0.3333, 0.6667, 0.2225], ["Ga", 0.3333, 0.1667, 0.2225], ["Ga", 0.5, 0.5, 0.2225], ["Ga", 0.6667, 0.8333, 0.2225], ["Ga", 0.5, 0.0, 0.2225], ["Ga", 0.6667, 0.3333, 0.2225], ["Ga", 0.8333, 0.6667, 0.2225], ["Ga", 0.8333, 0.1667, 0.2225], ["N", 0.1667, 0.6667, 0.2362], ["N", 0.3333, 1.0, 0.2362], ["N", 0.1667, 0.1667, 0.2362], ["N", 0.3333, 0.5, 0.2362], ["N", 0.5, 0.8333, 0.2362], ["N", 0.5, 0.3333, 0.2362], ["N", 0.6667, 0.6667, 0.2362], ["N", 0.8333, 1.0, 0.2362], ["N", 0.6667, 0.1667, 0.2362], ["N", 0.8333, 0.5, 0.2362], ["N", 0.0, 0.8333, 0.2362], ["N", 1.0, 0.3333, 0.2362], ["H", 0.3333, 1.0, 0.258], ["H", 0.1667, 0.1667, 0.258], ["H", 0.3333, 0.5, 0.258], ["H", 0.5, 0.8333, 0.258], ["H", 0.6667, 0.6667, 0.258], ["H", 0.6667, 0.1667, 0.258], ["H", 0.8333, 0.5, 0.258], ["H", 0.0, 0.8333, 0.258], ["H", 1.0, 0.3333, 0.258], ["O", 0.027, 0.9824, 0.9052], ["O", 0.369, 0.0803, 0.7585], ["Mg", 0.7666, 0.4255, 0.8872], ["O", 0.6072, 0.6103, 0.8141], ["P", 0.7467, 0.9751, 0.8664], ["Mg", 0.9766, 0.6486, 0.8378], ["O", 0.0921, 0.5541, 0.8664], ["O", 0.1214, 0.3444, 0.6408], ["O", 0.4398, 0.3488, 0.8474], ["O", 0.1398, 0.8066, 0.9632], ["Mg", 0.6243, 0.6933, 0.7228], ["Mg", 0.3977, 0.7591, 0.8696], ["Mg", 0.3094, 0.2043, 0.8216], ["O", 0.0448, 0.1775, 0.6795], ["O", 0.8712, 0.6714, 0.9615], ["Mg", 0.701, 0.1816, 0.6568], ["O", 0.4488, 0.931, 0.7943], ["P", 0.005, 0.676, 0.9513], ["P", 0.8648, 0.3602, 0.8018], ["Mg", 0.5288, 0.0454, 0.8858], ["O", 0.4052, 0.8132, 0.9086], ["Mg", 0.1684, 0.0963, 0.9345], ["O", 0.4736, 0.1329, 0.9181], ["Mg", 0.1463, 0.8963, 0.7336], ["Mg", 0.9219, 0.8228, 0.6735], ["Mg", 0.7579, 0.7004, 0.844], ["O", 0.7679, 0.0111, 0.8983], ["Mg", 0.9924, 0.0914, 0.7185], ["O", 0.1513, 0.4717, 0.7053], ["O", 0.8282, 0.4393, 0.7135], ["O", 0.3405, 0.1733, 0.6416], ["O", 0.0001, 0.3656, 0.8134], ["P", 0.4813, 0.1405, 0.9502], ["Mg", 0.6043, 0.3277, 0.8347], ["O", 0.0093, 0.04, 0.9607], ["O", 0.1707, 0.4828, 0.7576], ["O", 0.1653, 0.6835, 0.805], ["O", 0.5814, 0.2758, 0.6687], ["Mg", 0.9525, 0.7832, 0.8927], ["O", 0.3527, 0.6234, 0.8384], ["O", 0.6918, 0.7148, 0.6812], ["O", 0.6146, 0.462, 0.9059], ["O", 0.5301, 0.5411, 0.6414], ["Mg", 0.456, 0.5267, 0.8439], ["O", 0.6087, 0.2446, 0.8707], ["O", 0.4457, 0.6307, 0.7802], ["P", 0.2451, 0.9511, 0.8546], ["P", 0.2147, 0.6951, 0.6515], ["Mg", 0.2981, 0.4075, 0.6955], ["O", 0.2248, 0.8295, 0.6384], ["P", 0.4611, 0.2287, 0.7719], ["P", 0.622, 0.6054, 0.9046], ["O", 0.8383, 0.6098, 0.8678], ["P", 0.6576, 0.985, 0.7162], ["Mg", 0.0377, 0.9476, 0.8122], ["Mg", 0.2315, 0.6846, 0.9282], ["O", 0.699, 0.7347, 0.7662], ["Mg", 0.8843, 0.7362, 0.7713], ["O", 0.3587, 0.2775, 0.6872], ["Mg", 0.6314, 0.0222, 0.8147], ["O", 0.7942, 0.6811, 0.6382], ["O", 0.9455, 0.2735, 0.7353], ["O", 0.2807, 0.0832, 0.8713], ["O", 0.651, 0.805, 0.6366], ["Mg", 0.8907, 0.469, 0.6696], ["O", 0.8011, 0.1008, 0.8451], ["O", 0.1722, 0.492, 0.912], ["O", 0.0295, 0.6868, 0.9193], ["O", 0.2351, 0.9874, 0.8226], ["O", 0.5951, 0.3114, 0.7554], ["P", 0.6599, 0.682, 0.6497], ["O", 0.4932, 0.0165, 0.9623], ["O", 0.5295, 0.8404, 0.7245], ["O", 0.7547, 0.21, 0.7947], ["O", 0.8719, 0.1367, 0.6378], ["O", 0.9115, 0.3783, 0.8989], ["O", 0.7541, 0.6178, 0.7283], ["O", 0.8152, 0.4286, 0.8241], ["O", 0.5872, 0.6326, 0.8739], ["O", 0.0787, 0.3195, 0.8717], ["Mg", 0.3225, 0.6773, 0.7201], ["O", 0.8017, 0.3653, 0.6323], ["O", 0.3714, 0.3018, 0.7758], ["Mg", 0.4303, 0.94, 0.6696], ["O", 0.7633, 0.7298, 0.9134], ["O", 0.0211, 0.9626, 0.6425], ["O", 0.6055, 0.2789, 0.9616], ["O", 0.5047, 0.5986, 0.9242], ["O", 0.6277, 0.8435, 0.805], ["O", 0.923, 0.6528, 0.687], ["O", 0.0539, 0.958, 0.7044], ["Mg", 0.2511, 0.8958, 0.7881], ["P", 0.4253, 0.2038, 0.6712], ["Mg", 0.7658, 0.2949, 0.7453], ["O", 0.4217, 0.5583, 0.7207], ["O", 0.2756, 0.2643, 0.9093], ["Mg", 0.3111, 0.4338, 0.9299], ["O", 0.8119, 0.8882, 0.8571], ["O", 0.0085, 0.5435, 0.9616], ["O", 0.7879, 0.9716, 0.718], ["P", 0.0994, 0.3778, 0.7323], ["O", 0.903, 0.4465, 0.774], ["O", 0.2636, 0.7962, 0.7462], ["Mg", 0.3809, 0.742, 0.8043], ["O", 0.3582, 0.0565, 0.6848], ["O", 0.0767, 0.9073, 0.772], ["O", 0.5872, 0.9157, 0.8601], ["O", 0.1081, 0.1349, 0.832], ["P", 0.9884, 0.2433, 0.6582], ["O", 0.3403, 0.1285, 0.9612], ["O", 0.9025, 0.7473, 0.8137], ["Mg", 0.1592, 0.0797, 0.6708], ["Mg", 0.4464, 0.2729, 0.888], ["Mg", 0.5112, 0.7797, 0.9376], ["Mg", 0.1575, 0.5345, 0.8297], ["P", 0.8678, 0.5927, 0.7173], ["O", 0.9878, 0.6717, 0.7396], ["O", 0.1021, 0.8274, 0.8619], ["O", 0.2703, 0.7411, 0.6822], ["P", 0.058, 0.4321, 0.8879], ["O", 0.3209, 0.6616, 0.6377], ["O", 0.4883, 0.2086, 0.8038], ["O", 0.9115, 0.3032, 0.6747], ["O", 0.5378, 0.0346, 0.6369], ["O", 0.1747, 0.289, 0.7314], ["Mg", 0.9923, 0.2156, 0.8363], ["O", 0.6866, 0.8716, 0.9585], ["O", 0.3374, 0.6663, 0.9607], ["P", 0.6, 0.708, 0.7913], ["O", 0.362, 0.9177, 0.8583], ["O", 0.0648, 0.5737, 0.6458], ["O", 0.6286, 0.0237, 0.6865], ["Mg", 0.4589, 0.9587, 0.7535], ["Mg", 0.3523, 0.451, 0.7569], ["Mg", 0.0985, 0.6166, 0.7656], ["O", 0.323, 0.3801, 0.9706], ["Mg", 0.853, 0.9375, 0.9295], ["Mg", 0.1357, 0.1467, 0.8788], ["O", 0.6524, 0.087, 0.7382]]}, "structure_after_r2scan": {"lattice_angstrom": [[9.567, 5.524, 0.0], [-9.567, 5.524, 0.0], [0.0, 0.0, 46.692]], "sites_fractional": [["Ga", 0.9891, 0.4939, 0.6038], ["Ga", 0.1713, 0.8324, 0.5996], ["Ga", 0.0027, 0.9939, 0.6057], ["Ga", 0.1629, 0.333, 0.6017], ["Ga", 0.3334, 0.6647, 0.5979], ["Ga", 0.339, 0.1679, 0.6015], ["Ga", 0.5042, 0.5013, 0.6009], ["Ga", 0.6651, 0.8339, 0.5974], ["Ga", 0.5043, 0.0036, 0.6], ["Ga", 0.6843, 0.3371, 0.6018], ["Ga", 0.8317, 0.6713, 0.5987], ["Ga", 0.8375, 0.163, 0.5991], ["N", 0.1621, 0.6601, 0.5868], ["N", 0.335, 0.0019, 0.5868], ["N", 0.1678, 0.1669, 0.5896], ["N", 0.3339, 0.495, 0.588], ["N", 0.498, 0.8333, 0.5858], ["N", 0.5099, 0.3352, 0.5893], ["N", 0.6641, 0.6656, 0.585], ["N", 0.8387, 0.9958, 0.5868], ["N", 0.6736, 0.1677, 0.5858], ["N", 0.8379, 0.5098, 0.5863], ["N", 0.0042, 0.8332, 0.5875], ["N", 0.0003, 0.3361, 0.5873], ["Ga", 0.1646, 0.6652, 0.5454], ["Ga", 0.3336, 0.0004, 0.5453], ["Ga", 0.1658, 0.1658, 0.5467], ["Ga", 0.3332, 0.4985, 0.5455], ["Ga", 0.4998, 0.834, 0.5446], ["Ga", 0.5021, 0.3336, 0.5463], ["Ga", 0.6663, 0.6661, 0.5442], ["Ga", 0.8352, 0.9996, 0.5453], ["Ga", 0.6677, 0.167, 0.5449], ["Ga", 0.8347, 0.5014, 0.5451], ["Ga", 0.0007, 0.834, 0.5457], ["Ga", 0.0001, 0.3348, 0.5455], ["N", 0.0, 0.5, 0.5316], ["N", 0.1667, 0.8333, 0.5316], ["N", 0.0, 0.0, 0.5316], ["N", 0.1667, 0.3333, 0.5316], ["N", 0.3333, 0.6667, 0.5316], ["N", 0.3333, 0.1667, 0.5316], ["N", 0.5, 0.5, 0.5316], ["N", 0.6667, 0.8333, 0.5316], ["N", 0.5, 0.0, 0.5316], ["N", 0.6667, 0.3333, 0.5316], ["N", 0.8333, 0.6667, 0.5316], ["N", 0.8333, 0.1667, 0.5316], ["Ga", 0.0, 0.5, 0.4897], ["Ga", 0.1667, 0.8333, 0.4897], ["Ga", 0.0, 0.0, 0.4897], ["Ga", 0.1667, 0.3333, 0.4897], ["Ga", 0.3333, 0.6667, 0.4897], ["Ga", 0.3333, 0.1667, 0.4897], ["Ga", 0.5, 0.5, 0.4897], ["Ga", 0.6667, 0.8333, 0.4897], ["Ga", 0.5, 0.0, 0.4897], ["Ga", 0.6667, 0.3333, 0.4897], ["Ga", 0.8333, 0.6667, 0.4897], ["Ga", 0.8333, 0.1667, 0.4897], ["N", 0.1667, 0.6667, 0.476], ["N", 0.3333, 1.0, 0.476], ["N", 0.1667, 0.1667, 0.476], ["N", 0.3333, 0.5, 0.476], ["N", 0.5, 0.8333, 0.476], ["N", 0.5, 0.3333, 0.476], ["N", 0.6667, 0.6667, 0.476], ["N", 0.8333, 1.0, 0.476], ["N", 0.6667, 0.1667, 0.476], ["N", 0.8333, 0.5, 0.476], ["N", 0.0, 0.8333, 0.476], ["N", 1.0, 0.3333, 0.476], ["Ga", 0.1667, 0.6667, 0.434], ["Ga", 0.3333, 1.0, 0.434], ["Ga", 0.1667, 0.1667, 0.434], ["Ga", 0.3333, 0.5, 0.434], ["Ga", 0.5, 0.8333, 0.434], ["Ga", 0.5, 0.3333, 0.434], ["Ga", 0.6667, 0.6667, 0.434], ["Ga", 0.8333, 1.0, 0.434], ["Ga", 0.6667, 0.1667, 0.434], ["Ga", 0.8333, 0.5, 0.434], ["Ga", 0.0, 0.8333, 0.434], ["Ga", 1.0, 0.3333, 0.434], ["N", 0.0, 0.5, 0.4203], ["N", 0.1667, 0.8333, 0.4203], ["N", 0.0, 0.0, 0.4203], ["N", 0.1667, 0.3333, 0.4203], ["N", 0.3333, 0.6667, 0.4203], ["N", 0.3333, 0.1667, 0.4203], ["N", 0.5, 0.5, 0.4203], ["N", 0.6667, 0.8333, 0.4203], ["N", 0.5, 0.0, 0.4203], ["N", 0.6667, 0.3333, 0.4203], ["N", 0.8333, 0.6667, 0.4203], ["N", 0.8333, 0.1667, 0.4203], ["Ga", 0.0, 0.5, 0.3784], ["Ga", 0.1667, 0.8333, 0.3784], ["Ga", 0.0, 0.0, 0.3784], ["Ga", 0.1667, 0.3333, 0.3784], ["Ga", 0.3333, 0.6667, 0.3784], ["Ga", 0.3333, 0.1667, 0.3784], ["Ga", 0.5, 0.5, 0.3784], ["Ga", 0.6667, 0.8333, 0.3784], ["Ga", 0.5, 0.0, 0.3784], ["Ga", 0.6667, 0.3333, 0.3784], ["Ga", 0.8333, 0.6667, 0.3784], ["Ga", 0.8333, 0.1667, 0.3784], ["N", 0.1667, 0.6667, 0.3647], ["N", 0.3333, 1.0, 0.3647], ["N", 0.1667, 0.1667, 0.3647], ["N", 0.3333, 0.5, 0.3647], ["N", 0.5, 0.8333, 0.3647], ["N", 0.5, 0.3333, 0.3647], ["N", 0.6667, 0.6667, 0.3647], ["N", 0.8333, 1.0, 0.3647], ["N", 0.6667, 0.1667, 0.3647], ["N", 0.8333, 0.5, 0.3647], ["N", 0.0, 0.8333, 0.3647], ["N", 1.0, 0.3333, 0.3647], ["H", 0.3333, 1.0, 0.3429], ["H", 0.1667, 0.1667, 0.3429], ["H", 0.3333, 0.5, 0.3429], ["H", 0.5, 0.8333, 0.3429], ["H", 0.6667, 0.6667, 0.3429], ["H", 0.6667, 0.1667, 0.3429], ["H", 0.8333, 0.5, 0.3429], ["H", 0.0, 0.8333, 0.3429], ["H", 1.0, 0.3333, 0.3429], ["Ga", 0.0009, 0.5039, 0.0008], ["Ga", 0.1635, 0.8337, 0.0028], ["Ga", 0.9991, 0.0041, 0.9983], ["Ga", 0.1852, 0.3394, 0.9993], ["Ga", 0.3312, 0.6697, 0.9989], ["Ga", 0.3298, 0.1653, 0.001], ["Ga", 0.4734, 0.4869, 0.9982], ["Ga", 0.6665, 0.8364, 0.9965], ["Ga", 0.4977, 0.9968, 0.0019], ["Ga", 0.6588, 0.3294, 0.9999], ["Ga", 0.8296, 0.666, 0.0004], ["Ga", 0.8346, 0.1643, 0.0055], ["N", 0.165, 0.6676, 0.015], ["N", 0.3316, 0.9992, 0.015], ["N", 0.1664, 0.1666, 0.0144], ["N", 0.3302, 0.5099, 0.0167], ["N", 0.5014, 0.8343, 0.0136], ["N", 0.4959, 0.3333, 0.0137], ["N", 0.6563, 0.6596, 0.0101], ["N", 0.8316, 0.9978, 0.0144], ["N", 0.6681, 0.1675, 0.014], ["N", 0.8275, 0.495, 0.0131], ["N", 0.9948, 0.835, 0.0142], ["N", 0.0059, 0.3348, 0.0106], ["Ga", 0.1682, 0.6671, 0.0559], ["Ga", 0.3329, 0.9999, 0.0562], ["Ga", 0.1664, 0.1663, 0.0556], ["Ga", 0.3336, 0.502, 0.0566], ["Ga", 0.5001, 0.8323, 0.055], ["Ga", 0.4991, 0.3341, 0.0554], ["Ga", 0.6638, 0.6653, 0.0538], ["Ga", 0.8329, 0.9975, 0.0559], ["Ga", 0.6658, 0.1668, 0.0563], ["Ga", 0.8322, 0.4995, 0.0553], ["Ga", 0.9992, 0.8342, 0.0556], ["Ga", 0.0032, 0.3352, 0.0553], ["N", 0.0, 0.5, 0.0693], ["N", 0.1667, 0.8333, 0.0693], ["N", 0.0, 0.0, 0.0693], ["N", 0.1667, 0.3333, 0.0693], ["N", 0.3333, 0.6667, 0.0693], ["N", 0.3333, 0.1667, 0.0693], ["N", 0.5, 0.5, 0.0693], ["N", 0.6667, 0.8333, 0.0693], ["N", 0.5, 0.0, 0.0693], ["N", 0.6667, 0.3333, 0.0693], ["N", 0.8333, 0.6667, 0.0693], ["N", 0.8333, 0.1667, 0.0693], ["Ga", 0.0, 0.5, 0.1112], ["Ga", 0.1667, 0.8333, 0.1112], ["Ga", 0.0, 0.0, 0.1112], ["Ga", 0.1667, 0.3333, 0.1112], ["Ga", 0.3333, 0.6667, 0.1112], ["Ga", 0.3333, 0.1667, 0.1112], ["Ga", 0.5, 0.5, 0.1112], ["Ga", 0.6667, 0.8333, 0.1112], ["Ga", 0.5, 0.0, 0.1112], ["Ga", 0.6667, 0.3333, 0.1112], ["Ga", 0.8333, 0.6667, 0.1112], ["Ga", 0.8333, 0.1667, 0.1112], ["N", 0.1667, 0.6667, 0.125], ["N", 0.3333, 1.0, 0.125], ["N", 0.1667, 0.1667, 0.125], ["N", 0.3333, 0.5, 0.125], ["N", 0.5, 0.8333, 0.125], ["N", 0.5, 0.3333, 0.125], ["N", 0.6667, 0.6667, 0.125], ["N", 0.8333, 1.0, 0.125], ["N", 0.6667, 0.1667, 0.125], ["N", 0.8333, 0.5, 0.125], ["N", 0.0, 0.8333, 0.125], ["N", 1.0, 0.3333, 0.125], ["Ga", 0.1667, 0.6667, 0.1669], ["Ga", 0.3333, 1.0, 0.1669], ["Ga", 0.1667, 0.1667, 0.1669], ["Ga", 0.3333, 0.5, 0.1669], ["Ga", 0.5, 0.8333, 0.1669], ["Ga", 0.5, 0.3333, 0.1669], ["Ga", 0.6667, 0.6667, 0.1669], ["Ga", 0.8333, 1.0, 0.1669], ["Ga", 0.6667, 0.1667, 0.1669], ["Ga", 0.8333, 0.5, 0.1669], ["Ga", 0.0, 0.8333, 0.1669], ["Ga", 1.0, 0.3333, 0.1669], ["N", 0.0, 0.5, 0.1806], ["N", 0.1667, 0.8333, 0.1806], ["N", 0.0, 0.0, 0.1806], ["N", 0.1667, 0.3333, 0.1806], ["N", 0.3333, 0.6667, 0.1806], ["N", 0.3333, 0.1667, 0.1806], ["N", 0.5, 0.5, 0.1806], ["N", 0.6667, 0.8333, 0.1806], ["N", 0.5, 0.0, 0.1806], ["N", 0.6667, 0.3333, 0.1806], ["N", 0.8333, 0.6667, 0.1806], ["N", 0.8333, 0.1667, 0.1806], ["Ga", 0.0, 0.5, 0.2225], ["Ga", 0.1667, 0.8333, 0.2225], ["Ga", 0.0, 0.0, 0.2225], ["Ga", 0.1667, 0.3333, 0.2225], ["Ga", 0.3333, 0.6667, 0.2225], ["Ga", 0.3333, 0.1667, 0.2225], ["Ga", 0.5, 0.5, 0.2225], ["Ga", 0.6667, 0.8333, 0.2225], ["Ga", 0.5, 0.0, 0.2225], ["Ga", 0.6667, 0.3333, 0.2225], ["Ga", 0.8333, 0.6667, 0.2225], ["Ga", 0.8333, 0.1667, 0.2225], ["N", 0.1667, 0.6667, 0.2362], ["N", 0.3333, 1.0, 0.2362], ["N", 0.1667, 0.1667, 0.2362], ["N", 0.3333, 0.5, 0.2362], ["N", 0.5, 0.8333, 0.2362], ["N", 0.5, 0.3333, 0.2362], ["N", 0.6667, 0.6667, 0.2362], ["N", 0.8333, 1.0, 0.2362], ["N", 0.6667, 0.1667, 0.2362], ["N", 0.8333, 0.5, 0.2362], ["N", 0.0, 0.8333, 0.2362], ["N", 1.0, 0.3333, 0.2362], ["H", 0.3333, 1.0, 0.258], ["H", 0.1667, 0.1667, 0.258], ["H", 0.3333, 0.5, 0.258], ["H", 0.5, 0.8333, 0.258], ["H", 0.6667, 0.6667, 0.258], ["H", 0.6667, 0.1667, 0.258], ["H", 0.8333, 0.5, 0.258], ["H", 0.0, 0.8333, 0.258], ["H", 1.0, 0.3333, 0.258], ["O", 0.0224, 0.9791, 0.9057], ["O", 0.3639, 0.0699, 0.7596], ["Mg", 0.7618, 0.4177, 0.8886], ["O", 0.6055, 0.6062, 0.8147], ["P", 0.7405, 0.9651, 0.8662], ["Mg", 0.9724, 0.6383, 0.84], ["O", 0.0828, 0.5479, 0.8663], ["O", 0.1234, 0.3408, 0.6414], ["O", 0.4359, 0.3411, 0.8479], ["O", 0.1399, 0.8085, 0.9633], ["Mg", 0.6159, 0.6792, 0.7222], ["Mg", 0.3964, 0.753, 0.8689], ["Mg", 0.3069, 0.198, 0.8216], ["O", 0.0455, 0.1709, 0.6799], ["O", 0.8727, 0.673, 0.9614], ["Mg", 0.6969, 0.1783, 0.6582], ["O", 0.4429, 0.9157, 0.7939], ["P", 0.0065, 0.677, 0.9514], ["P", 0.8597, 0.3503, 0.8024], ["Mg", 0.5235, 0.0352, 0.8866], ["O", 0.409, 0.8167, 0.9078], ["Mg", 0.1654, 0.0937, 0.9345], ["O", 0.4691, 0.129, 0.9185], ["Mg", 0.1295, 0.8808, 0.7348], ["Mg", 0.9189, 0.8144, 0.674], ["Mg", 0.7532, 0.692, 0.8451], ["O", 0.7516, 0.9978, 0.8984], ["Mg", 0.9844, 0.0835, 0.7191], ["O", 0.1421, 0.4618, 0.7059], ["O", 0.8312, 0.4282, 0.7141], ["O", 0.3428, 0.1787, 0.641], ["O", 0.9961, 0.3559, 0.8135], ["P", 0.4787, 0.1394, 0.9504], ["Mg", 0.6013, 0.3174, 0.8355], ["O", 0.0075, 0.0422, 0.961], ["O", 0.1642, 0.4756, 0.758], ["O", 0.1586, 0.6734, 0.805], ["O", 0.5778, 0.2704, 0.6696], ["Mg", 0.9482, 0.7798, 0.8931], ["O", 0.3462, 0.6132, 0.8382], ["O", 0.6898, 0.7156, 0.681], ["O", 0.6091, 0.4568, 0.9073], ["O", 0.5298, 0.5405, 0.6412], ["Mg", 0.4526, 0.5191, 0.8437], ["O", 0.6056, 0.2376, 0.872], ["O", 0.447, 0.6246, 0.7798], ["P", 0.2422, 0.944, 0.8555], ["P", 0.2131, 0.6917, 0.6515], ["Mg", 0.2904, 0.3986, 0.6959], ["O", 0.2221, 0.8255, 0.6384], ["P", 0.4572, 0.2182, 0.7727], ["P", 0.6178, 0.6002, 0.9051], ["O", 0.8327, 0.6021, 0.8695], ["P", 0.6502, 0.9763, 0.7167], ["Mg", 0.0341, 0.9406, 0.8141], ["Mg", 0.2343, 0.6883, 0.9273], ["O", 0.697, 0.7123, 0.7654], ["Mg", 0.8835, 0.7284, 0.7747], ["O", 0.3538, 0.2716, 0.6874], ["Mg", 0.6274, 0.0093, 0.8137], ["O", 0.7935, 0.6808, 0.6382], ["O", 0.9408, 0.261, 0.7362], ["O", 0.2782, 0.075, 0.8727], ["O", 0.6494, 0.8039, 0.6363], ["Mg", 0.8958, 0.4631, 0.6707], ["O", 0.7987, 0.0933, 0.8458], ["O", 0.1742, 0.495, 0.9113], ["O", 0.032, 0.6879, 0.9195], ["O", 0.2312, 0.9805, 0.8236], ["O", 0.5904, 0.3005, 0.7561], ["P", 0.6589, 0.6817, 0.6496], ["O", 0.4911, 0.0159, 0.9626], ["O", 0.5192, 0.8327, 0.7244], ["O", 0.7502, 0.2002, 0.7951], ["O", 0.8791, 0.1297, 0.6371], ["O", 0.9107, 0.3757, 0.9009], ["O", 0.7183, 0.5767, 0.7232], ["O", 0.8114, 0.4181, 0.8252], ["O", 0.5815, 0.6245, 0.8743], ["O", 0.0743, 0.3168, 0.8722], ["Mg", 0.3126, 0.6665, 0.7203], ["O", 0.799, 0.359, 0.6329], ["O", 0.3674, 0.2918, 0.7765], ["Mg", 0.4278, 0.9362, 0.67], ["O", 0.7586, 0.7256, 0.914], ["O", 0.0247, 0.9574, 0.6428], ["O", 0.6036, 0.278, 0.9616], ["O", 0.5013, 0.5965, 0.9247], ["O", 0.6418, 0.8433, 0.8021], ["O", 0.9189, 0.6436, 0.688], ["O", 0.0457, 0.9482, 0.7052], ["Mg", 0.2457, 0.8871, 0.7891], ["P", 0.4219, 0.2012, 0.6709], ["Mg", 0.7606, 0.2837, 0.7463], ["O", 0.4134, 0.5503, 0.7207], ["O", 0.2723, 0.2595, 0.9094], ["Mg", 0.309, 0.4301, 0.9289], ["O", 0.8106, 0.8813, 0.8581], ["O", 0.0085, 0.5443, 0.9618], ["O", 0.7793, 0.9612, 0.7185], ["P", 0.0939, 0.3688, 0.7332], ["O", 0.896, 0.437, 0.7748], ["O", 0.2483, 0.7829, 0.7458], ["Mg", 0.3704, 0.7257, 0.8031], ["O", 0.3491, 0.0505, 0.6832], ["O", 0.0722, 0.8991, 0.7737], ["O", 0.5832, 0.9023, 0.858], ["O", 0.1061, 0.1291, 0.8333], ["P", 0.9897, 0.2359, 0.6584], ["O", 0.3383, 0.1285, 0.9616], ["O", 0.9008, 0.7399, 0.8162], ["Mg", 0.1583, 0.0695, 0.6726], ["Mg", 0.4432, 0.2667, 0.8883], ["Mg", 0.5134, 0.7806, 0.9369], ["Mg", 0.1505, 0.5258, 0.83], ["P", 0.8497, 0.5751, 0.7172], ["O", 0.9584, 0.6611, 0.7415], ["O", 0.0994, 0.821, 0.8631], ["O", 0.2656, 0.7353, 0.6822], ["P", 0.0543, 0.4295, 0.8883], ["O", 0.3208, 0.6606, 0.6376], ["O", 0.4847, 0.1987, 0.8046], ["O", 0.9085, 0.2922, 0.6743], ["O", 0.5366, 0.032, 0.6372], ["O", 0.1716, 0.2823, 0.7321], ["Mg", 0.9893, 0.2088, 0.837], ["O", 0.6864, 0.8735, 0.9588], ["O", 0.3388, 0.6736, 0.9605], ["P", 0.6022, 0.7005, 0.7905], ["O", 0.359, 0.9103, 0.8585], ["O", 0.0637, 0.5693, 0.6455], ["O", 0.6238, 0.018, 0.687], ["Mg", 0.4488, 0.9457, 0.7531], ["Mg", 0.35, 0.4419, 0.757], ["Mg", 0.0861, 0.6064, 0.7657], ["O", 0.3213, 0.3815, 0.9702], ["Mg", 0.8489, 0.9356, 0.9292], ["Mg", 0.1344, 0.1407, 0.8789], ["O", 0.6449, 0.0774, 0.7388]]}, "definitions": "The barrier for holes is the channel's valence edge less the insulator's, and that for electrons is the insulator's conduction edge less the channel's. By our own rule, the glass's valence edge passes over one filled level for every 20 anions, which in oxides usually puts it 0.2 to 0.7 eV under the highest, and with nitrogen can put it further. Its conduction edge passes over up to as many empty levels that are spread over fewer than ten atoms.", "run_times": ["r²SCAN and HSE06 on the channel's crystal (4 atoms): 11 s on 16 vCPUs (Intel Xeon).", "melt, quench and vibrations of the glass with PET-MAD, 6 runs (115 atoms): 2,301 to 2,423 s each on 4 vCPUs (AMD EPYC).", "r²SCAN relaxation of the glass in the DFT code, 6 runs (115 atoms): 158 to 1,501 s each on 16 vCPUs (Intel Xeon).", "levels of the glass in the DFT code, once with HSE06 and twice with dielectric-dependent PBE0, 6 runs (115 atoms): 297 to 558 s each on 16 vCPUs (Intel Xeon).", "melt and quench of the insulator on the channel with PET-MAD, 10 runs (307 atoms): 1,488 to 4,299 s each on 16 vCPUs (AMD EPYC).", "r²SCAN relaxation of the stack in the DFT code, 10 runs (397 atoms): 454 to 1,631 s each on 16 vCPUs (Intel Xeon)."]}